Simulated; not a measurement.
{"formula": "Na3SbS4", "space_group": "P-42_1c", "property": "the optical frequencies, with the atoms that move in each", "method": {"name": "lattice dynamics at Γ, starting from the crystal as relaxed in MS2", "program": "VASP 6.6.1", "run_in": "MS2", "as_run": ["VASP calculated the vibrations at Γ from displacements in MS2, for the relaxed crystal."], "in_general": "The harmonic frequencies at the zone centre of the primitive cell are calculated in the ground state's own method and magnetic order, for a metal or an insulator. They leave out the longitudinal shift, anharmonicity and the rest of the zone, so they can't show that a crystal is stable. Against 15 or more crystals' measurements, r²SCAN's and HSE06's highest frequency was typically 2 or 3% off, more if soft. Our DFT code gives the force constants, or VASP the forces on displaced atoms, from which our own scripts take them. The scripts impose the crystal's symmetry and the acoustic sum rule, and find the modes."}, "notes": ["VASP calculated the vibrations at Γ from displacements in MS2, for the relaxed crystal."], "caution": "Some of these results are doubtful; see the notes after them.", "values": {"lowest_optical_vibration_at_Γ_in_cm⁻¹": 14, "highest_vibration_at_Γ_without_the_longitudinal_shift_in_cm⁻¹": 392}, "structure": {"cell": {"a": 7.122, "c": 7.269}, "sites": [["Na", "2a", 0, 0, 0], ["Na", "4d", 0, 0.5, 0.0689], ["Sb", "2b", 0, 0, 0.5], ["S", "8e", 0.1727, 0.2091, 0.3162]], "relaxed_in": "MS2", "starting_structure": "a measured one from the Crystallography Open Database"}, "notes_on_the_results": {"notes": ["Optical vibrations at Γ in cm⁻¹, each with the element that has the largest share of its kinetic energy: 14 (×2, 61% Na), 54 (×2, 85% Na), 63 (84% Na), 71 (84% Na), 75 (×2, 50% Sb), 75 (57% Sb), 96 (×2, 61% S), 114 (×2, 81% S), 115 (85% S), 123 (55% S), 126 (×2, 86% Na), 132 (83% Na), 137 (×2, 90% Na), 139 (89% Na), 140 (54% S), 143 (70% Na), 153 (99% S), 156 (×2, 47% Na), 160 (77% S), 171 (93% S), 173 (×2, 86% Na), 177 (91% S), 189 (70% S), 190 (×2, 60% S), 191 (95% S), 205 (×2, 70% S), 356 (100% S), 360 (100% S), 378 (78% S), 379 (×2, 78% S), 391 (73% S), 392 (×2, 72% S). In a polar crystal these are the transverse frequencies.", "The lowest frequency is too near zero to tell whether the crystal would distort, since for such a vibration a real one under 20 cm⁻¹ can't be told from an imaginary one.", "Each element's frequency in cm⁻¹, if one of its atoms moved in every primitive cell, all in step, with the other atoms held, as a root mean square over sites and directions: Na 128, Sb 209 and S 232. The root mean square of all the frequencies at Γ, with the three acoustic ones as zero, is 196 cm⁻¹."], "on_the_method": {"caveats": ["The lowest frequency is too near zero to tell whether the crystal would distort, since for such a vibration a real one under 20 cm⁻¹ can't be told from an imaginary one."]}}, "run_times": {"this_calculation": ["VASP, MS2 forces in one displaced cell for Γ phonons, 18 runs (16 atoms, 48 k-points): 2.9 to 8.7 min each on 16 vCPUs, summing to 81 min."]}}